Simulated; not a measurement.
{"step": "HCl* → Cl* + H*", "covered_by": "Cl*, 9 in the cell, or 8.1 a nm²", "face": "CoSi₂(111)", "about": "Part of a network of reactions for the thermal atomic layer deposition of CoSi2 on itself. The slab was cut from the crystal at rev-vdW-DF2's lattice (a = 5.349 Å), and is 10.7 Å thick, with its lowest 50% of atoms held and Si outermost. In rev-vdW-DF2 it had the lowest surface energy of 18 endings of 9 low-index faces that aren't polar, each in its smallest cell, at chemical potentials midway between those of the film's equilibria with its two neighbouring solids. In rev-vdW-DF2's tests of this slab with Cl, CO and an adatom, a finer k-mesh than the energies' moved an energy of adsorption by up to 0.02 eV (1.6%), a wider cell (where the site was the same) by 0.01 eV (1.2%), and more held layers by 0.09 eV (7.5%), where the percentages are of those energies' mean size.", "method": "Plane-wave PAW DFT in our DFT code. rev-vdW-DF2 made the structures and vibrations, from starts that learned potentials proposed, and r²SCAN+rVV10, optB88-vdW and RPBE are single points on those structures. optB88-vdW is close kin to rev-vdW-DF2, so their agreement shows little. RPBE has no dispersion, so it binds large fragments too weakly, to the slab and to each other. A star marks what is adsorbed. Energies are electronic, with no zero-point energy unless they say so. PET-MAD ran with D3 dispersion. The slab is Co36Si72, with its lowest 54 atoms held, in a cell of 1.12 nm² by 27.5 Å, with a dipole correction. Its k-mesh is 2×2 shifted for structures and 3×3 shifted for energies, which are extrapolated from a Gaussian smearing of 0.2 eV. Each energy had a search for lower electronic states. rev-vdW-DF2's also tested for a magnet, and the other methods have spin only where it found one. In a bond or a structure the slab's atoms are marked (s) and the layer's (l), and z is from the slab's highest atom under the layer alone. Atoms count as bonded within 1.22 times the sum of their covalent radii plus 0.1 Å, and hollows of different stacking aren't told apart. Wavenumbers are with the slab held still, so by the reduced mass the stretch of a bond to one of its atoms is too low, by up to about half where that atom is much the lighter. The layer is held still too, so the stretch of a heavy atom's bond to one of its light atoms can be several times too low. The layer's copies are spectators, and whatever the equation names is added to them. Every structure has that same count, which stay whole on the slab but are arranged anew, and its energy is taken against the layer alone, as its own search arranged it, which needn't be the lowest way. What is added can squeeze the spectators into the rest of a small cell, which can cost more than on a wide face at this coverage. Only a metal atom that is added, bare or in a complex, may bond to spectators, and not if one of its ligands is their like. Any other bond to one counts as another species, and so as another step. Whether such a layer would form, or last at a process's temperature, isn't tested here. Each reactant and product is at its lowest found, in a cell of its own with the whole layer.", "the_layer_alone_in_rev-vdW-DF2": {"copies_by_their_bonds": {"Cl to 1 Si": 9}, "it_rebuilds_the_face": "It moves atoms of the slab by up to about 0.9 Å."}, "search": "The learned potential PET-MAD began 18 scans and 40 guesses with the bonds half made, tried tops in 80 further arrangements of the spectators, and refined the lowest. DFT tried 3 of its lowest paths, and a lower one may exist. Moves between sites, of the spectators too, are taken to be faster than the step.", "known_errors": ["Against 15 barriers of small molecules on Ru, Rh, Ir and NiAl, derived from measurements (three are those of functionals that match molecular beams, one of them RPBE), the mean absolute error was 0.41 eV (46% of the mean size) in rev-vdW-DF2, 0.50 (55%) in r²SCAN+rVV10, 0.35 (39%) in optB88-vdW and 0.16 (18%) in RPBE. On average rev-vdW-DF2 put the 7 from the gas 0.56 eV (77%) too low, the 5 splittings on the surface 0.29 eV (31%) too low and the 3 recombinations 0.28 eV (22%) too high. In rev-vdW-DF2, 29 differences between them of over 0.2 eV (0.87 on average) were 58% off, and 86% had the right sign. So rev-vdW-DF2 missed our pass mark (0.2 eV and 25%, with differences under 50% off and 85% right in sign). RPBE met it. Trends between faces are barely tested. No measured case had a halogen, a precursor or a large ligand, or was on Mo or a silicide.", "That check is of clean faces. Among spectators only two values were checked, water's binding among O on Ru and CO's barrier to burning among O on Rh (with 0.44 of a layer, against the measured 0.5), and the mean absolute error was 0.18 eV (20% of the mean size) in rev-vdW-DF2, 0.33 (37%) in r²SCAN+rVV10, 0.18 (21%) in optB88-vdW and 0.27 (30%) in RPBE. These are too few for a pass.", "A lower arrangement may exist. A fragment that is no step's reactant has seldom had such a start.", "Of 161 random states and tops on covered faces, a search twice as long from another seed found one lower by over 0.1 eV for 29 (18%), by 1.12 eV at most, and only a higher one for 25. It found one for 1 of the 2 that had none.", "In 14 random cases with no spin in the narrower cells, VASP's r²SCAN+rVV10 gave the saddles' heights over their two ends within 0.008 eV of this program's on average (1.0% of their mean size), and 0.04 eV at worst."], "outcome": "The top is a saddle that was converged on DFT's forces, with a negative curvature along its mode. DFT relaxations from its two sides gave the structures before and after it. Those could stop at 0.05 eV/Å, so either may be a shelf and no true minimum.", "top_above_the_reactants_eV": {"covered": {"rev-vdW-DF2": 1.78, "r²SCAN+rVV10": 1.83, "optB88-vdW": 1.89, "RPBE": 2.57, "range": "0.79 eV, 39% of their mean size (0.11 eV without RPBE)"}, "clean": {"rev-vdW-DF2": 0.22, "r²SCAN+rVV10": 0.22, "optB88-vdW": 0.27, "RPBE": 0.37}}, "top_above_the_free_molecule_eV": {"covered": {"rev-vdW-DF2": 1.63, "r²SCAN+rVV10": 1.67, "optB88-vdW": 1.7, "RPBE": 2.61, "range": "0.98 eV, 52% of their mean size (0.07 eV without RPBE)", "signs": "agree"}, "clean": {"rev-vdW-DF2": 0.0, "r²SCAN+rVV10": 0.0, "optB88-vdW": 0.02, "RPBE": 0.37}}, "top_above_the_products_eV": {"covered": {"rev-vdW-DF2": 1.28, "r²SCAN+rVV10": 1.43, "optB88-vdW": 1.28, "RPBE": 1.26, "range": "0.17 eV, 13% of their mean size (0.15 eV without RPBE)"}, "clean": {"rev-vdW-DF2": 1.29, "r²SCAN+rVV10": 1.6, "optB88-vdW": 1.28, "RPBE": 1.18}}, "reaction_energy_eV": {"covered": {"rev-vdW-DF2": 0.49, "r²SCAN+rVV10": 0.4, "optB88-vdW": 0.6, "RPBE": 1.31, "range": "0.91 eV, 130% of their mean size (0.20 eV without RPBE)", "signs": "agree"}, "clean": {"rev-vdW-DF2": -1.07, "r²SCAN+rVV10": -1.38, "optB88-vdW": -1.01, "RPBE": -0.81}}, "rise_of_the_top_from_the_clean_face_eV": {"rev-vdW-DF2": 1.64, "r²SCAN+rVV10": 1.68, "optB88-vdW": 1.69, "RPBE": 2.25, "range": "0.61 eV, 34% of their mean size (0.05 eV without RPBE)", "signs": "agree"}, "rates": {"about": "By transition-state theory, at kT/h over the highest in free energy of the top and the two sides, with no tunnelling, diffusion or count of equivalent paths. Where two fragments meet, a constant is per site, and is to be multiplied by both coverages. The adsorbate's atoms vibrate harmonically on a rigid slab, with imaginary modes and those under 50 cm⁻¹ raised to that, which understates the entropy of what is loosely bound. They leave out the layer's own vibrations and the entropy of its arrangements.", "°C": [200, 300, 400], "forward": {"rev-vdW-DF2_zero_point_change_to_the_top_eV": -0.07, "rev-vdW-DF2_prefactor_over_the_top_at_300_°C_per_s": "5.2e+10", "log10_rate_constant_per_s": {"rev-vdW-DF2": [-7.5, -4.3, -2.1], "r²SCAN+rVV10": [-8.1, -4.8, -2.6], "optB88-vdW": [-8.6, -5.3, -2.9], "RPBE": [-16.0, -11.3, -8.1], "range": [8.5, 7.0, 6.0], "range_without_RPBE": [1.1, 1.0, 0.8]}}, "backward": {"rev-vdW-DF2_zero_point_change_to_the_top_eV": -0.09, "rev-vdW-DF2_prefactor_over_the_top_at_300_°C_per_s": "1.5e+13", "log10_rate_constant_per_s": {"rev-vdW-DF2": [0.4, 2.7, 4.3], "r²SCAN+rVV10": [-1.2, 1.4, 3.2], "optB88-vdW": [0.4, 2.7, 4.3], "RPBE": [0.6, 2.9, 4.4], "range": [1.8, 1.5, 1.2], "range_without_RPBE": [1.6, 1.3, 1.1]}}, "from_the_gas": {"about": "Of an ideal gas that is trapped at every collision, and then either leaves or takes this step, on 15 sites a nm². It assumes a free way to where the path begins, which may be a ready hole in the layer, so the real chance may be orders of magnitude lower.", "collisions_per_site_and_s_at_10_Pa": [13000.0, 12000.0, 11000.0], "log10_chance_per_collision_if_the_way_in_is_free": {"rev-vdW-DF2": [-19.7, -16.7, -14.5], "r²SCAN+rVV10": [-20.1, -17.0, -14.8], "optB88-vdW": [-20.4, -17.2, -15.0], "RPBE": [-30.1, -25.3, -21.8], "range": [10.4, 8.6, 7.3], "range_without_RPBE": [0.7, 0.5, 0.5]}}}, "in_rev-vdW-DF2": {"apart": {"HCl*": "it lies clear of the slab", "Cl*": "Cl to 1 Co and 1 Si", "H*": "H to 1 Co"}, "along_the_path": {"before": {"eV_against_the_top_on_the_structures_mesh": -1.46, "parting_Cl1–H2_Å": 1.3, "bonded": "it lies clear of the slab"}, "top": {"eV_against_the_top_on_the_structures_mesh": 0.0, "parting_Cl1–H2_Å": 1.55, "bonded": "Cl to 1 Si"}, "after": {"eV_against_the_top_on_the_structures_mesh": -1.27, "parting_Cl1–H2_Å": 2.67, "bonded": "Cl to 1 Si; H to 1 Co and 1 Si"}}, "at_the_top": {"bonds_to_the_slab_Å": {"Cl1–Si(s)": [2.53]}, "own_bonds_Å": {"Cl1–H2": 1.55}, "bader_charge_e": -0.25, "bader_charges_e": {"Cl1": -0.4, "H2": 0.15}, "work_function_eV": {"the_layer_alone": 5.96, "with_it": 5.85}, "wavenumbers_cm-1": "845i 109 163 240 657 981", "to_the_nearest_spectators_Å": ["Cl1–Cl(l) 2.90", "Cl1–Cl(l) 2.99", "Cl1–Cl(l) 3.15"], "structure_Å": "Cl1 0.00 0.00 2.33; H2 0.55 -0.78 1.12; Si(s) 0.76 0.97 0.12; Cl(l) 2.25 1.62 1.49; Cl(l) -1.06 -2.78 2.01; Cl(l) -2.93 1.13 2.03"}}, "notes_on_the_results": {"doubts": ["HCl*, with the layer, moves an atom of the slab by about 0.93 Å, so it doesn't simply lie on the face as that was cut.", "Cl*, with the layer, moves an atom of the slab by about 1.49 Å, so it doesn't simply lie on the face as that was cut.", "H*, with the layer, moves an atom of the slab by about 0.94 Å, so it doesn't simply lie on the face as that was cut.", "The top, with the layer, moves an atom of the slab by about 0.98 Å, so it doesn't simply lie on the face as that was cut."]}, "run_times": ["a search for a fragment's layers with the learned potential PET-MAD (126 atoms): 2,509 s on 16 vCPUs (AMD EPYC).", "anneals by molecular dynamics, and relaxations with a learned potential, and not DFT (117 atoms): 111 s on one shared H100.", "relaxations with a learned potential, and not DFT (117 atoms): 1 s on one shared H100.", "rev-vdW-DF2 relaxation of a slab in our DFT code, 3 runs (117 atoms): 76 to 207 s each on 16 vCPUs (AMD EPYC, Intel Xeon).", "rev-vdW-DF2 single point on a slab in our DFT code, with a search for lower electronic states, 3 runs (117 to 119 atoms): 38 to 397 s each on 16 vCPUs (AMD EPYC, Intel Xeon).", "a search for a fragment's poses with the learned potential PET-MAD (110 atoms): 267 s on 16 vCPUs (AMD EPYC).", "a search for a step's saddles with the learned potential PET-MAD, 2 runs (110 to 119 atoms): 2,189 to 3,192 s each on 16 vCPUs (AMD EPYC).", "a search for a fragment's poses among spectators with the learned potential PET-MAD (119 atoms): 272 s on 16 vCPUs (AMD EPYC).", "rev-vdW-DF2 search for a saddle and its ends in our DFT code, with the learned potential PET-MAD choosing the steps (119 atoms): 932 s on 16 vCPUs (AMD EPYC).", "r²SCAN+rVV10 single point on a slab in our DFT code, with a search for lower electronic states, 2 runs (117 to 119 atoms): 190 to 814 s each on 16 vCPUs (AMD EPYC, Intel Xeon).", "optB88-vdW single point on a slab in our DFT code, with a search for lower electronic states, 2 runs (117 to 119 atoms): 58 to 70 s each on 16 vCPUs (AMD EPYC).", "RPBE single point on a slab in our DFT code, with a search for lower electronic states, 2 runs (117 to 119 atoms): 57 to 139 s each on 16 vCPUs (AMD EPYC, Intel Xeon).", "rev-vdW-DF2 force constants of an adsorbate by finite differences in our DFT code (119 atoms): 241 s on 16 vCPUs (AMD EPYC)."]}